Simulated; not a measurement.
{"material": "amorphous Ga₁₃In₈Se₇₉", "family": "infrared chalcogenide glasses", "design": {"base": "Se", "second": "Ga", "second_percent": 13, "third": "In", "third_percent": 8, "fourth": null, "fourth_percent": 0}, "nominal_atomic_percent": {"Ga": 13.0, "In": 8.0, "Se": 79.0}, "method": "One cell of this glass, which learned potentials quenched from the melt and DFT then relaxed. One cell's values scatter about the glass's. The melts were cooled under a load, which was chosen to bring six trial glasses near their measured densities. So fast a quench leaves more disorder than a real glass has, and the composition may really crystallise or unmix. VASP then calculated the cells in r²SCAN+rVV10 at one k-point, without spin. A cell counts as relaxed if no force is over 0.15 eV/Å. A learned potential proposes how the ions follow a strain or a field, and directions in which it slides are pinned. That can leave one cell's modulus a fifth too high. The moduli are Voigt's averages, an upper bound. Neighbours are counted within 0.4 Å of the sum of their covalent radii but not across four-membered rings, and their means are over the atoms. The mean bond length averages each kind of bond's median. The formation energy is from the elements' crystals and molecules, whose runs had their own cutoff and k-meshes, with no correction. The electrons' responses are plain r²SCAN's. The spectrum is of independent electrons on a finer mesh, with the empty bands raised by HSE06's shift. Tauc's line is fitted where α is 100,000 to 400,000 per cm. The index is at 1550 nm, from that spectrum alone. The index leaves out the defects' absorption, below the Tauc gap or under 0.25 eV in r²SCAN. A nearly gapless cell's index can be a fifth from the others'.", "check_against_measurements": {"summary": "Against measurements on chalcogenide films and glasses, this method's mean error, and its root-mean-square error in a change, were: density 3% low and 4% (32 cases, and 1 with no value); Young's modulus 14% low and 20% (32 cases); index 7% high and 11% (18 cases); dielectric constant κ 4% high and 24% (8 cases, and 2 with no value); Tauc gap 22% low and 29% (27 cases). Over amorphous materials of all sorts, they were 1% high and 2% for 50 bond lengths, and 1% high and 13% for 53 coordination numbers. Between like materials the Tauc gap did no better than predicting no change. There were too few cases to judge dielectric constant κ. No formation energy or thermal conductivity was compared.", "properties": {"density": {"bar": "met", "least_change_taken_as_resolved": "10%"}, "Young's modulus": {"bar": "missed, with an error in a change of 20%, against a bar of 13% and 44% for predicting no change", "least_change_taken_as_resolved": "22%"}, "refractive index": {"bar": "missed, with an error in a change of 11%, against a bar of 3.5% and 22% for predicting no change", "least_change_taken_as_resolved": "13%"}, "mean bond length": {"bar": "missed, with an error in a change of 2.7% among films, against a bar of 2% and 22% for predicting no change", "least_change_taken_as_resolved": "4%"}, "mean coordination number": {"bar": "missed, with an error in a change of 13% (15% among films), against a bar of 10% and 69% for predicting no change", "least_change_taken_as_resolved": "17%"}}, "failed": {"Tauc gap, between like materials": "an error in a change of 29%, against a bar of 9% and 24% for predicting no change"}}, "atoms_in_the_cell": {"Ga": 12, "In": 8, "Se": 77}, "density_g_per_cm3": 4.638, "youngs_modulus_gpa": 17.676, "mean_coordination": 2.722, "mean_bond_length_angstrom": 2.475, "formation_energy_ev_per_atom": -0.249, "bulk_modulus_gpa": 13.453, "shear_modulus_gpa": 6.899, "failures": [], "structure_from_the_learned_potential": {"cubic_cell_side_angstrom": 13.987, "positions_angstrom": {"Ga": [[4.472, 8.892, 2.004], [9.242, 2.113, 6.36], [7.904, 7.583, 2.118], [5.918, 1.469, 0.886], [12.178, 3.884, 11.411], [0.454, 11.667, 10.043], [10.445, 6.953, 10.894], [11.855, 3.074, 7.85], [9.147, 0.934, 2.96], [8.316, 9.626, 11.994], [12.195, 3.496, 1.074], [1.287, 4.003, 1.937]], "In": [[13.159, 0.341, 12.252], [4.9, 5.047, 1.35], [12.96, 1.713, 4.114], [8.643, 12.89, 13.218], [8.967, 3.863, 9.629], [11.638, 6.948, 2.386], [8.393, 4.396, 2.892], [11.451, 11.019, 11.861]], "Se": [[4.529, 4.397, 3.874], [8.465, 5.641, 11.306], [2.769, 7.155, 11.083], [3.874, 3.861, 8.551], [0.183, 9.695, 2.229], [10.885, 9.886, 8.584], [9.794, 12.73, 5.739], [4.794, 8.349, 7.247], [1.698, 4.179, 4.279], [2.748, 7.363, 2.706], [7.56, 13.804, 1.599], [4.132, 12.948, 6.669], [2.871, 0.919, 6.945], [13.331, 4.172, 4.836], [13.453, 5.538, 1.079], [9.533, 6.157, 1.034], [3.716, 10.811, 0.765], [10.697, 3.417, 13.237], [11.882, 9.477, 1.843], [5.343, 0.819, 12.66], [7.262, 10.92, 7.201], [1.152, 13.004, 13.218], [4.433, 13.364, 3.372], [11.074, 12.214, 0.187], [7.049, 8.584, 6.868], [10.957, 0.785, 13.543], [10.634, 13.119, 3.588], [11.448, 6.458, 4.915], [6.038, 3.967, 7.67], [6.444, 8.82, 10.765], [10.125, 8.448, 5.286], [11.492, 1.202, 6.386], [4.167, 6.638, 4.466], [3.982, 1.433, 2.308], [2.857, 4.087, 0.161], [9.806, 4.371, 7.172], [9.051, 11.618, 10.831], [4.838, 6.112, 11.268], [2.214, 12.902, 11.092], [13.716, 9.696, 11.322], [5.288, 10.764, 11.459], [0.137, 3.803, 8.028], [7.261, 10.565, 0.037], [1.886, 7.55, 13.257], [13.84, 7.389, 7.143], [10.632, 2.917, 2.852], [7.688, 6.47, 4.228], [11.037, 2.265, 9.984], [0.927, 7.596, 5.074], [4.255, 3.86, 10.853], [13.954, 1.923, 1.52], [1.421, 9.86, 13.1], [0.874, 2.181, 9.526], [5.811, 12.421, 9.905], [6.923, 2.205, 9.16], [8.134, 0.611, 7.894], [0.408, 9.873, 4.544], [1.404, 8.602, 8.395], [3.944, 9.759, 5.449], [11.693, 9.831, 6.311], [3.825, 11.84, 8.695], [2.749, 11.956, 2.608], [5.705, 9.754, 3.928], [12.631, 6.062, 10.745], [0.922, 10.865, 7.805], [7.714, 2.146, 4.511], [7.03, 3.623, 0.712], [7.579, 1.009, 11.966], [0.336, 2.737, 11.818], [5.898, 7.411, 0.691], [0.448, 13.588, 4.527], [10.348, 8.587, 12.674], [12.427, 12.982, 10.117], [8.494, 9.929, 1.995], [9.709, 7.908, 8.795], [7.812, 11.599, 5.029], [0.709, 0.012, 6.799]]}}, "structure_relaxed_by_dft": {"cubic_cell_side_angstrom": 14.104, "positions_angstrom": {"Ga": [[4.445, 8.999, 2.103], [9.352, 2.133, 6.443], [7.868, 7.599, 2.039], [6.059, 1.475, 0.905], [12.224, 3.834, 11.526], [0.509, 11.8, 10.141], [10.468, 7.006, 10.956], [11.956, 3.006, 7.969], [9.311, 0.918, 3.024], [8.475, 9.636, 12.191], [12.337, 3.5, 1.078], [1.325, 3.981, 1.971]], "In": [[13.298, 0.333, 12.4], [4.95, 5.021, 1.414], [13.118, 1.753, 4.234], [8.76, 12.952, 13.333], [9.086, 3.877, 9.778], [11.79, 7.027, 2.401], [8.568, 4.368, 2.923], [11.603, 11.088, 11.937]], "Se": [[4.762, 4.522, 3.991], [8.472, 5.718, 11.379], [2.883, 7.382, 11.049], [3.969, 4.118, 8.127], [0.023, 10.038, 2.184], [10.985, 9.962, 8.566], [10.189, 12.418, 5.59], [4.576, 8.965, 7.324], [1.794, 4.184, 4.321], [2.722, 7.414, 2.861], [7.728, 13.933, 1.624], [4.372, 13.34, 6.87], [2.873, 1.031, 7.108], [13.606, 4.235, 4.962], [13.599, 5.563, 1.114], [9.582, 6.181, 1.129], [3.69, 10.919, 0.886], [10.788, 3.4, 13.404], [11.818, 9.62, 2.179], [5.437, 0.845, 12.801], [7.32, 11.548, 7.204], [1.161, 13.085, 13.385], [4.652, 13.537, 3.462], [11.206, 12.236, 0.18], [6.93, 9.261, 7.41], [11.067, 0.701, 13.706], [10.904, 13.248, 3.522], [11.245, 6.187, 4.796], [6.281, 4.101, 7.72], [6.59, 8.673, 11.071], [9.496, 7.773, 4.946], [11.574, 1.152, 6.451], [4.122, 6.715, 4.624], [4.145, 1.451, 2.371], [2.919, 4.07, 0.207], [9.912, 4.365, 7.298], [9.166, 11.6, 10.94], [4.739, 5.988, 11.209], [2.249, 13.033, 11.255], [13.872, 9.774, 11.34], [5.392, 10.634, 11.549], [0.141, 3.734, 8.12], [7.351, 10.622, 0.078], [1.878, 7.558, 13.221], [13.439, 7.829, 6.929], [10.813, 2.912, 2.916], [7.543, 6.492, 4.289], [11.085, 2.184, 10.098], [0.702, 7.724, 4.801], [3.877, 3.929, 10.477], [14.09, 1.922, 1.596], [1.411, 9.849, 13.147], [0.79, 2.102, 9.651], [6.074, 12.281, 9.998], [6.961, 2.279, 9.207], [8.169, 0.663, 7.99], [0.587, 10.06, 4.451], [1.158, 8.731, 8.279], [3.949, 10.184, 5.383], [12.015, 9.715, 6.467], [3.971, 12.152, 8.85], [2.921, 12.132, 2.776], [5.791, 9.797, 3.978], [12.583, 5.973, 10.635], [1.062, 11.047, 7.864], [7.851, 2.157, 4.558], [7.131, 3.665, 0.759], [7.653, 0.898, 12.021], [0.3, 2.754, 11.952], [5.8, 7.452, 0.728], [0.48, 13.695, 4.668], [10.536, 8.59, 12.798], [12.563, 13.088, 10.239], [8.584, 9.911, 2.011], [9.678, 8.056, 8.878], [8.021, 11.665, 4.91], [0.776, 14.073, 6.945]]}}, "run_times": ["melt and quench on a learned NEP in LAMMPS, and an anneal on PET-MAD-S 1.6, 6 runs (97 to 103 atoms): 756 to 872 s each on 4 vCPUs (AMD EPYC, Intel Xeon).", "r²SCAN+rVV10 relaxation in VASP, 6 runs (97 to 103 atoms): 851 to 2,052 s each on 16 vCPUs (AMD EPYC, Intel Xeon).", "r²SCAN response to a field in VASP (97 atoms): 2,416 s on 16 vCPUs (AMD EPYC).", "r²SCAN+rVV10 force constants in VASP (97 atoms): 683 s on 16 vCPUs (AMD EPYC).", "r²SCAN+rVV10 elastic constants in VASP, 6 runs (97 to 103 atoms): 863 to 1,478 s each on 16 vCPUs (AMD EPYC, Intel Xeon).", "HSE06 levels in VASP, 4 runs (97 to 103 atoms): 120 to 1,291 s each on 16 vCPUs (AMD EPYC, Intel Xeon).", "r²SCAN optical spectrum in VASP, 4 runs (97 to 103 atoms): 648 to 1,193 s each on 16 vCPUs (AMD EPYC).", "r²SCAN response to a field in VASP, with no result, 3 runs: 81 to 150 s each on 16 vCPUs (AMD EPYC, Intel Xeon)."]}